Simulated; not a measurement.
{"formula": "Dy4RhCd", "space_group": "F-43m", "property": "plasma frequency and Fermi velocity", "method": {"name": "r²SCAN", "program": "Our DFT code and BoltzTraP2 26.3.1", "known_error": "In our tests on 28 metals, its plasma frequencies missed the measured ones by 13% in the median and were mostly too high, most of all in the magnets Fe and FeSn, at 1.7 and 2.6 times the measured."}, "notes": ["BoltzTraP2 interpolated the bands from 220 irreducible k-points. The sums over the Fermi surface are at 300 K, without spin–orbit coupling. The plasma frequency is Drude's, unscreened. All electrons are taken to have one mean free path λ, which isn't calculated. Correlations that make electrons heavier are left out.", "The remaining notes are on the crystal's structure and ground state.", "Dy is calculated as trivalent, with its 4f electrons held in the core, so their moment and levels are left out. Its PAW file is pslibrary's, regenerated with an added f projector that was set by agreement with VASP."], "structure": {"cell": {"a": 13.514}, "sites": [["Dy", "16e", 0.0992, 0.0992, 0.0992], ["Dy", "24f", 0.3133, 0, 0], ["Dy", "24g", 0.5604, 0.25, 0.25], ["Rh", "16e", 0.8922, 0.8922, 0.8922], ["Cd", "16e", 0.3304, 0.3304, 0.3304]], "relaxed_in": "r²SCAN", "starting_structure": "a calculated one from the Materials Project"}, "values": {"plasma_frequency_eV": 1.67, "rms_fermi_velocity_1e5_m_per_s": 1.94, "resistivity_times_mean_free_path_1e-16_ohm_m2": 37.1}, "ground_state": {"method": "r²SCAN", "program": "our DFT code", "energy_above_hull_meV_per_atom": 0, "magnetic_order_without_4f_moments": "none"}, "notes_on_the_results": {"notes": ["On their own k-mesh, these sums have 0.73 states per eV and atom at the Fermi level."]}, "run_times": {"this_property": ["Our DFT code, r²SCAN single point with band energies, 9 runs (24 atoms, 4×4×4 k-mesh): from 15 s (bands at 10 k-points) to 4.0 min (bands at 320 k-points) on 16 vCPUs (AMD EPYC), summing to 20 min.", "BoltzTraP2, band interpolation and Boltzmann transport, 5 runs (24 atoms): from 3 s (12 bands, 45 irreducible k-points) to 7 s (12 bands, 220 irreducible k-points) on 4 vCPUs (AMD EPYC), summing to 21 s.", "Together these used 5.4 vCPU-hours."]}}